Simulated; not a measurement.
{"material": "amorphous Si₅₁Ca₃₁P₁₈ oxide", "nominal_atomic_percent": {"Ca": 11.15, "O": 64.03, "P": 6.47, "Si": 18.35}, "how_its_cells_were_made": "The learned potential PET-MAD-S 1.6 cooled 6 melts of about 99 atoms (starting temperature 3600 to 4200 K) at 78 to 93 K/ps, with its pressure corrected to DFT's, to 45% of their starting temperature, and then to 300 K in a few ps. VASP, in r²SCAN+rVV10 without spin, then relaxed each glass's atoms and volume at 0 K. Springs kept the hot anions from pairing. So fast a quench leaves more disorder than a real glass has, and the composition may really crystallise or unmix.", "cells": 6, "density": {"method": "The volume that VASP's r²SCAN+rVV10 gave after the learned potential's quench.", "known_error": "It was 4% from the measured density (root mean square) in 45 oxide glasses and dense films.", "g_per_cm3": 2.59}, "thermal_conductivity": {"method": "Calculated by the harmonic theory of Allen and Feldman, in r²SCAN+rVV10 without spin, by our plane-wave PAW DFT code. That relaxed each cell's atoms again at its volume, to 0.003 eV/Å, and found its force constants by perturbation theory, at 500 eV and Γ. They were interpolated to 4×4×4 wavevectors, with the long-ranged forces of the Born charges. A mode's diffusivity sums its couplings to the others by the heat flux, and we gave that sum's delta function a Gaussian's standard deviation of 1.3 to 1.4 meV, which is four spacings of the lower half of the modes. The modes have Bose–Einstein statistics, and the structure is frozen at every temperature. Anharmonicity, the long free paths of sound waves, any electrons' heat and a film's interfaces are left out.", "known_error": "It usually reads low, and it failed its check on films. For about 55 bulk oxide glasses at room temperature, it gave a median 0.8 of the measured value, and 0.65 to 1.1 for eight in ten. About a quarter of those were measured as diffusivities, which we multiplied by our own heat capacities. For 19 oxide and nitride films the median was 0.8 too, but that range was 0.5 to 1.6, and it predicted the changes between one laboratory's films no better than assuming none. In–Zn and In–Ga–Zn oxides read 0.45 to 0.75, and no oxide of Hf or Zr could be checked. Other temperatures are nearly unchecked, and the cold values can be much lower still, as Si₃N₄'s was at 100 K.", "numerical_tests": "In tests on three to fourteen oxide cells each, other k-points, a higher cutoff or HSE06 moved the value at 300 K by under 2%. Twice the atoms moved Al₂O₃'s by 2%, and SiO₂'s by −1 ± 8%. VASP's force constants, with our own sum, agreed within 3% in two cells.", "cautions": ["Some of these results are doubtful; see the notes after them."], "at_300_k_w_per_m_k": 0.731, "its_standard_error_over_the_cells": 0.01, "by_cell_at_300_k_w_per_m_k": {"1": 0.771, "2": 0.759, "3": 0.718, "4": 0.725, "5": 0.677, "6": 0.735}, "thermal_diffusivity_at_300_k_mm2_per_s": 0.388, "by_temperature_w_per_m_k": {"100 K": 0.412, "150 K": 0.543, "200 K": 0.628, "250 K": 0.687, "300 K": 0.731, "400 K": 0.791, "500 K": 0.829, "600 K": 0.854}, "notes_on_the_results": {"cautions": ["In cell 6, some interpolated modes away from Γ are imaginary, and are left out."]}}, "minimum_thermal_conductivity": {"method": "Cahill and Pohl's formula, for comparison, with the speeds of sound from Voigt's averages of VASP's r²SCAN+rVV10 elastic constants. For those a learned potential proposed how the ions follow a strain.", "known_error": "For about 75 oxides and nitrides, the value at 300 K was a median 1.0 times the measured one, and 0.7 to 1.6 for eight in ten. Such cells' Young's moduli average about a fifth under the measured ones, so the speeds are probably a tenth low.", "longitudinal_and_transverse_speeds_km_per_s": [5.21, 2.97], "at_300_k_w_per_m_k": 0.95, "at_high_temperature_w_per_m_k": 1.1}, "thermodynamics": {"method": "Our harmonic sums over the same r²SCAN+rVV10 modes of our DFT code, at constant volume.", "known_error": "They weren't checked against measurements. They leave out anharmonicity, expansion, the glass transition and the configurational entropy.", "heat_capacity_j_per_g_k": {"100 K": 0.292, "150 K": 0.439, "200 K": 0.556, "250 K": 0.651, "300 K": 0.729, "400 K": 0.845, "500 K": 0.923, "600 K": 0.976}, "vibrational_entropy_at_300_k_j_per_k_and_mole_of_atoms": 16.4, "zero_point_energy_mev_per_atom": 94.1}, "vibrations": {"method": "Our sums over the same harmonic r²SCAN+rVV10 modes and Allen–Feldman diffusivities of our DFT code, with the cells pooled. A participation ratio is 1 where all atoms share a mode's energy equally.", "known_error": "They weren't checked against measurements. In four cells of various glasses, VASP's wavenumbers agreed within about 5 cm⁻¹ (root mean square). So small a cell describes the lowest band poorly, and overstates a localised mode's participation ratio.", "columns": ["per cent of the modes", "their mean diffusivity in mm²/s", "per cent of the conductivity at 300 K", "their mean participation ratio at Γ", "per cent of the infrared intensity at Γ, by the Born charges of every cell"], "by_wavenumber_per_cm": {"0 to 100": [7.8, 0.742, 23.2, 0.42, 0.5], "100 to 200": [14.5, 0.551, 30.9, 0.4, 2.4], "200 to 300": [14.1, 0.408, 20.7, 0.4, 5.0], "300 to 400": [11.9, 0.276, 10.6, 0.4, 5.6], "400 to 500": [11.3, 0.228, 7.2, 0.4, 9.8], "500 to 600": [7.7, 0.15, 2.8, 0.28, 5.1], "600 to 700": [4.4, 0.155, 1.3, 0.25, 2.8], "700 to 800": [4.8, 0.149, 1.1, 0.23, 4.3], "800 to 900": [2.9, 0.073, 0.3, 0.13, 3.9], "900 to 1000": [4.9, 0.103, 0.4, 0.12, 19.3], "1000 to 1100": [8.1, 0.16, 0.9, 0.19, 24.0], "1100 to 1200": [5.7, 0.217, 0.6, 0.17, 12.7], "1200 to 1300": [1.9, 0.168, 0.1, 0.07, 4.4], "1300 to 1400": [0.1, 0.007, 0.0, 0.03, 0.1]}}, "dielectric_response": {"method": "Perturbation theory in r²SCAN+rVV10 by our DFT code, on a shifted 2×2×2 mesh, with the ions' part from the harmonic modes at Γ. One soft mode can dominate that part in a cell, so these are medians over every cell.", "known_error": "These weren't themselves checked against measurements. In 356 oxide cells both constants were a median 2% above those of a method in VASP, whose static constant erred by about 25% against measured oxides. That one was 1.6 to 1.8 times too high for five of nine films with much La or Zr, and only 0.4 to 0.6 of the four highest measured constants, those of Nb₂O₅, SrTa₂O₆, LaLuO₃ and a bismuth borate.", "electronic_dielectric_constant": 2.44, "static_dielectric_constant": 6.66, "mean_born_charges_e": {"Ca": 2.37, "O": -1.66, "P": 3.31, "Si": 3.18}}, "run_times": ["r²SCAN+rVV10 relaxation, perturbation theory with a field and Allen–Feldman sums in our DFT code, 6 runs (97 to 104 atoms): 399 to 566 s each on 16 vCPUs (AMD EPYC)."]}